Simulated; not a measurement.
{"formula": "SrPuO2Cl", "space_group": "P2_1/m", "property": "magnetic ground state among collinear orders", "method": {"name": "r²SCAN", "program": "dft", "known_error": "On compounds of Ce, Yb and the actinides in our tests, it told rightly whether a magnet has a net moment or is an antiferromagnet in 29 of 41, and gave moments to 30 of 43 that have no magnetic order."}, "notes": ["The moments are spins alone, and a site's is that within a sphere whose radius is about 0.4 of its atom's shortest bond.", "A label such as O1 counts that element's sites, in the structure's order.", "The values with spin–orbit coupling rest on a further run, with no atom moved and the spins started along c. All the others leave it out. A small change in an actinide's spin doesn't show that the coupling matters little.", "A partly filled 5f shell has several states in r²SCAN, and a calculation can end in one that is up to 0.1 eV per atom above the lowest, with another gap and another ranking of the magnetic orders.", "The moments on plutonium are the spins alone, without the orbital moment, which opposes the spin and is usually as large or larger. The real moments on plutonium, and their order, may be quite different, or they may vanish. With five 5f electrons plutonium's real moment is about 1 μB at most, and with six it is zero, so a larger spin here doesn't mean a larger real moment.", "r²SCAN puts the filled 5f levels of plutonium too high and the empty ones too low, so the real gap may be much wider than r²SCAN's, as it was by 1.5 to 2 eV in our tests of three dioxides.", "The ground state's two gaps alone don't show whether spin–orbit coupling has inverted the bands.", "With spin–orbit coupling a gap in r²SCAN is usually too narrow, unless the bands are inverted, so it needn't be nearer the real one than the gap without."], "caution": "Some of these results are doubtful; see the notes after them.", "structure": {"cell": {"a": 6.753, "b": 4.294, "c": 7.917, "beta": 108.9}, "sites": [["Sr", "2e", 0.1748, 0.25, 0.4254], ["Pu", "2e", 0.1713, 0.25, 0.9239], ["O", "2e", 0.9533, 0.25, 0.0925], ["O", "2e", 0.9932, 0.25, 0.6453], ["Cl", "2e", 0.5373, 0.25, 0.2655]], "relaxed_in": "r²SCAN", "starting_structure": "a calculated one from the Open Quantum Materials Database"}, "values": {"magnetic_order": "ferromagnetic", "kind_of_order_is_decided_in_this_method": false, "net_moment_μB_per_formula_unit": 5.0, "magnetisation_T": 0.54, "site_moments_μB": {"Pu": 4.12, "O1": -0.05, "O2": -0.03}, "with_spin_orbit": {"sizes_of_spin_moments_μB": {"Pu": 3.96}, "net_spin_moment_μB_per_formula_unit": 4.86}, "without_it_on_the_same_k_points": {"sizes_of_spin_moments_μB": {"Pu": 4.12}, "net_spin_moment_μB_per_formula_unit": 5.0}, "list_of_orders": [{"order": "parallel spins", "energy_meV_per_magnetic_atom": 0}, {"order": "spins opposed in none of the Pu–Pu pairs at 3.64 Å, none at 4.72 Å and all at 6.70 Å", "energy_meV_per_magnetic_atom": 0.3}, {"order": "spins opposed in all of the Pu–Pu pairs at 3.64 Å, none at 4.72 Å and none at 6.70 Å", "energy_meV_per_magnetic_atom": 0.5}, {"order": "spins opposed in none of the Pu–Pu pairs at 3.64 Å, all at 4.72 Å and all at 6.70 Å", "energy_meV_per_magnetic_atom": 0.8}]}, "ground_state": {"method": "r²SCAN", "program": "dft", "energy_above_hull_meV_per_atom": 89}, "notes_on_the_results": {"notes": ["By their coarse meshes of k-points, the list's energies can be several meV off.", "The lowest orders that were compared lie within 1 meV per magnetic atom of each other, so in this method the crystal would order only below about 10 K, if at all, unless other pairs of spins couple more strongly.", "The magnetic order is undecided, since the lowest states are too close to rank with confidence. One of them has opposed spins and no net moment, and the values are for another.", "This is the lowest state found from 11 collinear starts. The list's distances and energies, per Pu, are from rougher runs with fewer k-points, on the structure relaxed from parallel spins. With the full k-points, and relaxed only where that promised a gain, the best other state lies 0.3 meV per Pu higher. In the rougher runs, an opposed order at +1.4 meV per Pu has a gap in r²SCAN that is 0.37 eV wider than parallel spins'. The list leaves out further states, from +0.9 up."]}}